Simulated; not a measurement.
{"formula": "BaMg11Au", "space_group": "C2/m", "property": "optical response and colour of a metal", "method": {"name": "r²SCAN", "program": "dft", "known_error": "In our tests on 21 metals, its reflectance near 633 nm missed the measured one by 4 percentage points in the median, but by 19 to 28 in copper, TiN and AuAl₂, and in an earlier test by 38 in VN."}, "notes": ["The spectrum is that of independent particles, without local fields or spin–orbit coupling. The free electrons' damping isn't calculated, but taken as 0.1 eV. The transitions between bands are smeared by 0.1 eV, and their lifetimes, which would smooth peaks and dips, are left out.", "A reflectance is a flat surface's at normal incidence, and the colour is that of its mirror reflection in daylight. They and ε are means over polarisations. The film is free-standing and has that mean ε, and the sunlight is AM1.5G. The sphere is far smaller than the wavelength, and a value for a range is a mean over photon energy.", "The lowest plasmon is taken as the first energy at which ε₁ rises through zero with an ε₂ under 2, or under 5 if that zero is sharp. The strongest peak of energy loss can lie far higher. Over 8 eV ε₁ often grazes zero, so the plasmon can be many eV wide, and another zero could have counted. Its energy hasn't been tested against measurement."], "structure": {"cell": {"a": 5.762, "b": 14.752, "c": 7.838, "beta": 109.54}, "sites": [["Ba", "2a", 0, 0, 0], ["Mg", "2c", 0, 0, 0.5], ["Mg", "4e", 0.25, 0.25, 0], ["Mg", "8j", 0.0999, 0.3923, 0.2321], ["Mg", "8j", 0.1765, 0.1748, 0.361], ["Au", "2d", 0, 0.5, 0.5]], "relaxed_in": "r²SCAN", "starting_structure": "a calculated one from the Alexandria database"}, "values": {"unscreened_plasma_energy_of_free_electrons_eV": 4.19, "least_unscreened_plasma_energy_over_polarisations_eV": 3.83, "polarisation_of_plasmon_and_onset": "in the direction in which the crystal conducts best", "lowest_plasmon_eV": 10.04, "interband_onset_eV": null, "reflectance_percent": {"450 nm": 78, "550 nm": 78, "633 nm": 79, "650 nm": 79}, "permittivity_at_633_nm": {"ε1": -22, "ε2": 16}, "interband_ε2": {"0.5 eV": 139, "0.75 eV": 79, "1 eV": 45, "1.25 eV": 38, "1.5 eV": 32, "2 eV": 15, "3 eV": 5.4, "5 eV": 1.5}, "plasmonic_quality_−ε1/ε2_at_633_nm": 1.3, "colour_CIELAB": {"L*": 91, "a*": 0, "b*": 1, "C*": 1}, "sunlight_absorbed_by_an_opaque_piece_percent": 21, "daylight_through_a_10_nm_film_percent": 25, "width_of_hyperbolic_range_eV": 0.0, "absorption_of_a_small_sphere_in_water_um2_per_um3": {"400 to 700 nm": 12, "700 to 1350 nm": 2.7}, "mean_interband_ε2_from_800_to_2500_nm": 59}, "ground_state": {"method": "r²SCAN", "program": "dft", "energy_above_hull_meV_per_atom": 31, "magnetic_order": "none"}, "notes_on_the_results": {"notes": ["The free electrons' plasma energy is 4.19 eV (4.7 at 9° from a, 3.9 nearly perpendicular to the ab plane and 3.8 along b). The plasmon is given for light polarised in the direction in which the crystal conducts best. With the transitions between bands, the lowest plasmon lies at 10.04 eV, where that polarisation's ε₁ rises through zero and ε₂, with the free electrons' part, is 0.31.", "For light polarised in the direction in which the crystal conducts best, the ε₂ of the transitions between bands is already over 1 at 0.3 eV, the lowest energy that is looked at, so no onset is given. A clear window, in which it stays under 1 just above the plasmon, is looked for only where the plasmon lies under 5 eV.", "The absorption of a small sphere of it in water has no strong, clear peak between 0.5 and 5 eV, but rises to 344 μm² per μm³ by 5 eV. The sphere's plasmon needs ε₁ near −3.5 and a small ε₂."]}, "run_times": {"this_property": ["r²SCAN single point with independent-particle optics (13 atoms, 240 k-points, 165 bands, k·p interpolation between the k-points): 71 s on 16 vCPUs (AMD EPYC)."]}}